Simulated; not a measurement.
{"formula": "Sr3Ag2Sn4", "space_group": "C2/m", "property": "optical response and colour of a metal", "method": {"name": "r²SCAN", "program": "dft", "known_error": "In our tests on 21 metals, its reflectance near 633 nm missed the measured one by 4 percentage points in the median, but by 19 to 28 in copper, TiN and AuAl₂, and in an earlier test by 38 in VN."}, "notes": ["The spectrum is that of independent particles, without local fields or spin–orbit coupling. The free electrons' damping isn't calculated, but taken as 0.1 eV. The transitions between bands are smeared by 0.1 eV, and their lifetimes, which would smooth peaks and dips, are left out.", "A reflectance is a flat surface's at normal incidence, and the colour is that of its mirror reflection in daylight. They and ε are means over polarisations. The film is free-standing and has that mean ε, and the sunlight is AM1.5G. The sphere is far smaller than the wavelength, and a value for a range is a mean over photon energy. The dip is the lowest clear local minimum from 390 to 750 nm, and its place is only rough.", "r²SCAN puts the filled d bands of Ag too high, so any transitions from them begin too low, in a true metal by some tenths of an eV.", "The lowest plasmon is taken as the first energy at which ε₁ rises through zero with an ε₂ under 2, or under 5 if that zero is sharp. The strongest peak of energy loss can lie far higher. Over 8 eV ε₁ often grazes zero, so the plasmon can be many eV wide, and another zero could have counted. Its energy hasn't been tested against measurement."], "structure": {"cell": {"a": 11.868, "b": 4.85, "c": 9.406, "beta": 104.13}, "sites": [["Sr", "2a", 0, 0, 0], ["Sr", "4i", 0.3715, 0, 0.3084], ["Ag", "4i", 0.3159, 0, 0.6431], ["Sn", "4i", 0.0888, 0, 0.4139], ["Sn", "4i", 0.2908, 0, 0.9337]], "relaxed_in": "r²SCAN", "starting_structure": "a calculated one from the Alexandria database"}, "values": {"unscreened_plasma_energy_of_free_electrons_eV": 3.08, "least_unscreened_plasma_energy_over_polarisations_eV": 1.86, "polarisation_of_plasmon_and_onset": "in the direction in which the crystal conducts best", "lowest_plasmon_eV": 11.6, "interband_onset_eV": null, "reflectance_percent": {"450 nm": 52, "550 nm": 47, "633 nm": 39, "650 nm": 39}, "permittivity_at_633_nm": {"ε1": 9.1, "ε2": 12}, "dip_in_reflectance": {"wavelength_nm": 650, "reflectance_percent": 39}, "interband_ε2": {"0.5 eV": 23, "0.75 eV": 23, "1 eV": 14, "1.25 eV": 16, "1.5 eV": 14, "2 eV": 12, "3 eV": 15, "5 eV": 5.2}, "colour_CIELAB": {"L*": 74, "a*": -5, "b*": -6, "C*": 8}, "sunlight_absorbed_by_an_opaque_piece_percent": 52, "daylight_through_a_10_nm_film_percent": 26, "width_of_hyperbolic_range_eV": 0.0, "absorption_of_a_small_sphere_in_water_um2_per_um3": {"400 to 700 nm": 13, "700 to 1350 nm": 6.9}, "mean_interband_ε2_from_800_to_2500_nm": 18}, "ground_state": {"method": "r²SCAN", "program": "dft", "energy_above_hull_meV_per_atom": 19, "magnetic_order": "none"}, "notes_on_the_results": {"notes": ["The free electrons' plasma energy is 3.08 eV (3.6 along b, 3.4 at 10° from a and 1.9 at 24° from c). The plasmon is given for light polarised in the direction in which the crystal conducts best. That polarisation's ε₁ first rises through zero at 0.88 eV, but with an ε₂ of 22 that is too damped to count as a plasmon. The lowest zero that is sharp, or has little loss, is the plasmon at 11.60 eV.", "Up to 8 eV, the mean ε₂ of the transitions between bands has a local peak of 20 at 2.4 eV. For light polarised in the direction in which the crystal conducts best, the ε₂ of the transitions between bands is already over 1 at 0.3 eV, the lowest energy that is looked at, so no onset is given. A clear window, in which it stays under 1 just above the plasmon, is looked for only where the plasmon lies under 5 eV.", "At 633 nm, depending on the polarisation, the reflectance runs from 35 to 43%, a contrast of 9 points by the unrounded values.", "Between 0.5 and 5 eV, a small sphere of it in water absorbs with its most prominent peak at 1.76 eV, where its cross-section for each volume is 10 μm² per μm³ and ε is 2.5 + 11i for the polarisation that absorbs most. By 5 eV that cross-section has risen further, to 98. The sphere's plasmon needs ε₁ near −3.5 and a small ε₂.", "From 0.41 eV to 1.11 eV, ε₁ is negative for one polarisation and positive for another, and that is the widest of several such stretches. But to count as hyperbolic it has to be larger in size than ε₂ in both, and no such range is 0.05 eV wide. Within that stretch it comes nearest at 0.89 eV, where ε is −13 + 21i at 7° from a and 6.1 + 10i nearly perpendicular to the ab plane."]}, "run_times": {"this_property": ["r²SCAN single point with independent-particle optics (9 atoms, 240 k-points, 150 bands, k·p interpolation between the k-points): 3.1 min on 4 vCPUs (AMD EPYC)."]}}